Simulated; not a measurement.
{"formula": "Ca2SnGe2", "space_group": "P4/mbm", "property": "surface energy and work function", "of": {"face": "(1 1 0)", "terminations": ["Ca, with 2 Sn at 0.76 Å beneath it as cut", "Ge, with Ca2Ge2 at 1.25 Å beneath it as cut"]}, "method": {"name": "r²SCAN on a slab", "program": "dft", "known_error": "In our r²SCAN tests, work functions were 0.2 eV too low on average and up to 0.7 (37 faces of 16 crystals), and five elements' mean surface energies within 21% of measurement; compounds' are untested."}, "notes": ["The surface stress is rough: in our test on one face of a metal, it went from 0.8 to 1.9 N/m with the mesh and the thickness.", "The cut breaks 12.8 Ca–Ge (3.09 to 3.16 Å), 8.6 Ca–Sn (3.52 Å), 8.6 Sn–Ge (2.96 Å) and 2.1 Ca–Ca (3.72 Å) bonds per nm², for the two new faces together.", "The slab's two sides differ, so its energy and stress are their means, and any pair of numbers is in the order of the terminations.", "The slab is bare and stoichiometric. A learned potential (PET-OMat) chose its cut and starting positions, from which r²SCAN relaxed it, with its middle held. A reconstruction may have been missed, and no other thickness was tried.", "The values leave out spin–orbit coupling."], "structure": {"cell": {"a": 7.414, "c": 4.457}, "sites": [["Ca", "4g", 0.1773, 0.6773, 0], ["Sn", "2b", 0, 0, 0.5], ["Ge", "4h", 0.381, 0.881, 0.5]], "relaxed_in": "r²SCAN", "starting_structure": "a calculated one from the Materials Project", "slab": {"atoms": 30, "thickness_A": 15.7, "surface_cell": {"a": 4.46, "b": 10.49, "gamma": 90.0}}}, "values": {"mean_surface_energy_J_per_m2": 0.69, "work_function_eV": [2.73, 4.2], "mean_tensile_surface_stress_averaged_over_directions_N_per_m": 0.9, "outer_atoms_move_out_from_slab_middle_A": [{"Ca": -0.17}, {"Ge": -0.11}]}, "ground_state": {"method": "r²SCAN", "program": "dft", "energy_above_hull_meV_per_atom": 19, "magnetic_order": "none"}, "notes_on_the_results": {"notes": ["Another cut of this face gives 0.65 J/m²."]}, "run_times": {"this_property": ["The learned potential PET-OMat, first guess at the structure, which DFT may not use (10 atoms): 9 s on 4 vCPUs (AMD EPYC).", "The learned potential PET-OMat, screening and relaxations of candidate slabs, 3 runs (at most 112 atoms): from 28 s (1 face) to 1.9 min (12 faces) on 16 vCPUs, summing to 2.9 min.", "r²SCAN relaxation in a fixed cell, 4 runs (cell with vacuum, 5 steps): from 45 s (20 atoms, 45 k-points) to 2.5 min (30 atoms, 36 k-points) on 16 vCPUs (AMD EPYC), summing to 5.3 min.", "r²SCAN single point, 7 runs: from 18 s (10 atoms, 936 k-points) to 1.9 min (30 atoms, 78 k-points, cell with vacuum) on 16 vCPUs (AMD EPYC), summing to 6.5 min.", "Together these used 3.9 vCPU-hours.", "These runs were for 4 cuts of its faces together."]}}